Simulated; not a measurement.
{"formula": "Al2(CN2)3", "space_group": "R-3c", "property": "point defect", "of": {"defect": "interstitial H"}, "method": {"name": "r²SCAN supercell at one k-point, searched from several starting structures in PBEsol, corrected for its size, and set against HSE06's band edges", "program": "VASP 6.6.1, with our DFT code for the band edges and the permittivity, and pydefect 0.10.1 for the correction", "known_error": "Hydrogen's levels were 0.07 eV from measured ones on average in eight semiconductors, though in wide gaps it came out deep where a shallow state is also seen; formation energies were 0.5 eV off for Schottky and Frenkel pairs, nearly all in halides, and a like calculation of neutral oxygen vacancies was 0.8 eV off."}, "notes": ["Charges from +1 to −1 were calculated, in a supercell of 88 atoms whose images lie 10.9 Å apart. There, at one mean-value k-point, away from Γ, VASP relaxed ten defect structures with PBEsol, and then, with r²SCAN, the best at each charge that the defect held. A relaxation stops, often at its first step in the second functional, once it is predicted to gain under 4 meV more in the first or 8 meV in the second, and that gain is counted. One that runs out of steps may have up to 50 meV left. The size correction (after Kumagai and Oba) uses a static permittivity of 5.9 to 14.1 by axis.", "Only its likeliest places were calculated, so a lower one may have been missed. Only the nearest neighbours are listed, so longer bonds may be left out. HSE06 often makes so wide a gap too narrow, by a few tenths of an eV or, in the widest, by over 2 eV, so levels may lie further from one edge or both than is given, and one just inside the true gap may be missed. The edges' error also passes into the formation energies of charged states, and of those with a shallow or localised carrier.", "The remaining notes are on the crystal's structure and ground state.", "The gap in r²SCAN is typically 20 to 30% too narrow, by our tests."], "structure": {"cell": {"a": 5.429, "c": 27.472}, "sites": [["Al", "12c", 0, 0, 0.1652], ["C", "18e", 0.3137, 0, 0.25], ["N", "36f", 0.001, 0.3874, 0.54]], "relaxed_in": "r²SCAN", "starting_structure": "a calculated one from the Alexandria database"}, "values": {"host_band_gap_eV": 4.17, "stable_charges": [1, -1], "transition_levels": [{"charges": "+1/-1", "above_valence_band_eV": 2.61, "below_conduction_band_eV": 1.56}], "formation_energy_with_fermi_level_at_valence_band_top_eV": {"+1": -0.79, "0": 2.3, "-1": 4.43}, "formation_energy_with_fermi_level_in_mid_gap_eV": 1.29, "growth_for_these_energies": {"favours_the_defect": "most", "chemical_potentials_from_elements_at_0_K_eV": {"H": -0.71}, "in_equilibrium_with": ["H₂ gas at 1000 K and 1 bar"]}, "capture_of_a_carrier": {"charge_before": -1, "captures": "hole", "zero_phonon_line_eV": 2.13, "relaxation_energy_eV": 1.12, "mean_phonon_energy_meV": null, "huang_rhys_factor": null, "classical_barrier_to_nonradiative_capture_eV": null, "emission_peak_if_radiative_eV": 1.01, "emission_width_at_300_K_eV": 0.67}}, "ground_state": {"method": "r²SCAN", "program": "our DFT code", "energy_above_hull_meV_per_atom": 70, "magnetic_order": "none"}, "notes_on_the_results": {"notes": ["Aligned by the mean electrostatic potential, HSE06's valence-band top lies 0.54 eV below r²SCAN's, and its conduction-band bottom 0.23 eV above r²SCAN's, whose gap is 3.41 eV with the supercell's settings. Unless it is said below, a deep level stays put while those edges move, so its depth changes by that edge's shift.", "The level (+1/−1) takes more than one electron at once (negative U), and there the charge 0 lies 0.48 eV higher.", "At a charge of +1, it has 1 N at 1.03 Å. At a charge of −1, it has 1 C at 1.09 Å.", "At a charge of −1 the defect can capture a hole from the valence-band top, which frees 2.13 eV. The atoms then rearrange, by 3.5 amu^½ Å in mass-weighted distance, and give 1.12 eV to phonons, so the emission peaks at 1.01 eV. Of that relaxation, 0.32 eV is the correction for the cell's size, mostly for the ions' polarisation beyond it. The motion and its forces are only those within the cell. An atom moves by 1.5 Å or more, so that distance is too long if a like site lies nearer. By the forces that set off that motion, the phonons' mean energy is 57 meV, and so the Huang–Rhys factor is 20. That makes the band 0.60 eV wide at half its height in the cold, and 0.67 eV at 300 K. The two states' parabolas cross 0.23 eV up, which is the classical barrier to capture without light. Any error in HSE06's gap passes into these energies. This capture is at the level (0/−1), 2.13 eV above the valence-band top and 2.04 eV below the conduction-band bottom. That isn't among the levels above, since the state at a charge of 0 misses being stable by 0.48 eV where it comes nearest. In that state, with one unpaired electron and 60% of the atoms' spin on one C, it has 1 N at 1.04 Å. One pair of parabolas doesn't describe so long a move, so the phonons' energy, the Huang–Rhys factor and the barrier can't be trusted. The hole is taken from its band's edge, though by this method it first traps itself in this crystal, by perhaps 0.24 eV, which would lower the zero-phonon line by as much. In our tests in GaN, this method's emission peaks were 0.15 to 0.9 eV too low.", "H₂ is taken as no richer than at 1000 K and 1 bar, and all else is at 0 K. With the Fermi level less than 0.79 eV above the valence-band top its energy is below zero, so it would form until it had pushed the Fermi level back."]}, "run_times": {"this_property": ["Our DFT code, r²SCAN single point (22 atoms, 49 k-points): 4 s on 4 vCPUs (AMD EPYC 9R45).", "Our DFT code, HSE06 single point with band energies (22 atoms, 25 k-points, bands at 2 k-points): 28 s on 16 vCPUs (AMD EPYC).", "Our DFT code, r²SCAN single point with band energies (22 atoms, 108 k-points, bands at 4 k-points): 8 s on 4 vCPUs (AMD EPYC).", "Our DFT code, r²SCAN DFPT Γ-point phonons, permittivity and Born charges with their ground state (22 atoms, 49 k-points, further k-points of its own for the field's response): 25 s on 16 vCPUs (AMD EPYC).", "pydefect, finite-size charge corrections, 11 runs: 2 to 3 s each on 4 vCPUs (AMD EPYC), summing to 25 s.", "Its runs, timed or not, include those on the perfect crystal, and any on an element, but not those behind its hull of competing phases."]}}